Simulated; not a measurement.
{"series": "Ir(CH2CHCH2)* → Ir(CH2CCH2)* + H*, on the clean faces of conductors", "what_changes": "the face", "about": "These values are gathered from the members' own records, and the series may have further members that aren't given here. A pair of members is compared in the methods that have both. The methods disagree on it if two put it in opposite orders, each by more than any stated margin, and it's otherwise too close to tell if one is within that margin. Signs are counted likewise. A percentage is null where the mean size is within the margin. Agreement between methods doesn't show that they're right.", "quantities": [{"quantity": "the reaction's energy, in eV", "methods_and_checks": ["Plane-wave PAW DFT. rev-vdW-DF2 made the structures and vibrations, from starts that learned potentials proposed, and r²SCAN+rVV10, optB88-vdW and RPBE are single points on those structures. optB88-vdW is close kin to rev-vdW-DF2, so their agreement shows little, and RPBE has no dispersion, so it binds large fragments too weakly. A star marks what is adsorbed. Each fragment is alone in its cell on a clean face, where a film that grows is crowded and rough. Energies are electronic, with no zero-point energy unless they say so. Against 9 binding energies of H, O and small molecules on Ru, Rh and Ir, derived from measurements, the mean absolute error was 0.33 eV (29% of the mean size) in rev-vdW-DF2, 0.49 (43%) in r²SCAN+rVV10, 0.33 (29%) in optB88-vdW and 0.29 (25%) in RPBE. In rev-vdW-DF2, all of them were too strong. RPBE's error is mostly that of NH₃ and two alkanes, which it binds too weakly or not at all. In rev-vdW-DF2, 7 differences between them of over 0.2 eV (0.61 on average) were 25% off, and 100% had the right sign. So rev-vdW-DF2 missed our pass mark (0.2 eV and 25%, with differences under 50% off and 85% right in sign). Trends between faces are barely tested. No measured case had a halogen, a precursor or a large ligand, or was on Mo or a compound. In all 26 whole reactions that were checked against tabulated enthalpies (of metal halides, carbonyls and RuO₄), all four methods put the way from the gaseous precursor to the film too far uphill, by a mean 1.6 to 1.9 eV a molecule (47% to 57% of the mean size). Their spread doesn't show this error, and how it's shared among the steps is unknown."], "members": [{"member": "Ir(111)", "rev-vdW-DF2": 0.36, "r²SCAN+rVV10": 0.31, "optB88-vdW": 0.42, "RPBE": 0.82}, {"member": "Ir(211)", "rev-vdW-DF2": -0.18, "r²SCAN+rVV10": -0.26, "optB88-vdW": -0.09, "RPBE": 0.01}, {"member": "IrSi(011)", "rev-vdW-DF2": 0.71, "r²SCAN+rVV10": 0.65, "optB88-vdW": 0.8, "RPBE": 1.03}], "agreement": {"margin": 0.05, "all methods but RPBE": {"on_each_member's_sign": {"agree": 3, "disagree": 0}, "on_each_pair's_order": {"agree": 3, "disagree": 0}}, "all methods": {"on_each_member's_sign": {"agree": 2, "disagree": 0, "too_close_to_tell": 1}, "on_each_pair's_order": {"agree": 3, "disagree": 0}}, "r²SCAN+rVV10 against rev-vdW-DF2": {"on_each_member's_sign": {"agree": 3, "disagree": 0}, "on_each_pair's_order": {"agree": 3, "disagree": 0}, "mean_difference": -0.0633, "mean_absolute_difference_as_percent_of_the_mean_size": 15.2, "mean_absolute_difference_in_changes_between_members_as_percent_of_their_mean_size": 3.4}, "optB88-vdW against rev-vdW-DF2": {"on_each_member's_sign": {"agree": 3, "disagree": 0}, "on_each_pair's_order": {"agree": 3, "disagree": 0}, "mean_difference": 0.08, "mean_absolute_difference_as_percent_of_the_mean_size": 19.2, "mean_absolute_difference_in_changes_between_members_as_percent_of_their_mean_size": 3.4}, "RPBE against rev-vdW-DF2": {"on_each_member's_sign": {"agree": 2, "disagree": 0, "too_close_to_tell": 1}, "on_each_pair's_order": {"agree": 3, "disagree": 0}, "mean_difference": 0.323, "mean_absolute_difference_as_percent_of_the_mean_size": 77.6, "mean_absolute_difference_in_changes_between_members_as_percent_of_their_mean_size": 30.3}}}, {"quantity": "the barrier, as the rise from the reactants to the highest of them, the top and the products, in eV", "methods_and_checks": ["Plane-wave PAW DFT. rev-vdW-DF2 made the structures and vibrations, from starts that learned potentials proposed, and r²SCAN+rVV10, optB88-vdW and RPBE are single points on those structures. optB88-vdW is close kin to rev-vdW-DF2, so their agreement shows little, and RPBE has no dispersion, so it binds large fragments too weakly. A star marks what is adsorbed. Each fragment is alone in its cell on a clean face, where a film that grows is crowded and rough. Energies are electronic, with no zero-point energy unless they say so. Against 15 barriers of small molecules on Ru, Rh, Ir and NiAl, derived from measurements (three are those of functionals that match molecular beams, one of them RPBE), the mean absolute error was 0.41 eV (46% of the mean size) in rev-vdW-DF2, 0.50 (55%) in r²SCAN+rVV10, 0.35 (39%) in optB88-vdW and 0.16 (18%) in RPBE. On average rev-vdW-DF2 put the 7 from the gas 0.56 eV (77%) too low, the 5 splittings on the surface 0.29 eV (31%) too low and the 3 recombinations 0.28 eV (22%) too high. In rev-vdW-DF2, 29 differences between them of over 0.2 eV (0.87 on average) were 58% off, and 86% had the right sign. So rev-vdW-DF2 missed our pass mark (0.2 eV and 25%, with differences under 50% off and 85% right in sign). RPBE met it. Trends between faces are barely tested. No measured case had a halogen, a precursor or a large ligand, or was on Mo or a silicide. In all 26 whole reactions that were checked against tabulated enthalpies (of metal halides, carbonyls and RuO₄), all four methods put the way from the gaseous precursor to the film too far uphill, by a mean 1.6 to 1.9 eV a molecule (47% to 57% of the mean size). Their spread doesn't show this error, and how it's shared among the steps is unknown."], "members": [{"member": "Ir(111)", "rev-vdW-DF2": 0.97, "r²SCAN+rVV10": 0.95, "optB88-vdW": 1.07, "RPBE": 1.42}, {"member": "Ir(211)", "rev-vdW-DF2": 0.69, "r²SCAN+rVV10": 0.67, "optB88-vdW": 0.79, "RPBE": 0.87}, {"member": "IrSi(011)", "rev-vdW-DF2": 1.3, "r²SCAN+rVV10": 1.3, "optB88-vdW": 1.39, "RPBE": 1.49}], "agreement": {"margin": 0.05, "all methods but RPBE": {"on_each_member's_sign": {"agree": 3, "disagree": 0}, "on_each_pair's_order": {"agree": 3, "disagree": 0}}, "all methods": {"on_each_member's_sign": {"agree": 3, "disagree": 0}, "on_each_pair's_order": {"agree": 3, "disagree": 0}}, "r²SCAN+rVV10 against rev-vdW-DF2": {"on_each_member's_sign": {"agree": 3, "disagree": 0}, "on_each_pair's_order": {"agree": 3, "disagree": 0}, "mean_difference": -0.0133, "mean_absolute_difference_as_percent_of_the_mean_size": 1.4, "mean_absolute_difference_in_changes_between_members_as_percent_of_their_mean_size": 3.3}, "optB88-vdW against rev-vdW-DF2": {"on_each_member's_sign": {"agree": 3, "disagree": 0}, "on_each_pair's_order": {"agree": 3, "disagree": 0}, "mean_difference": 0.0967, "mean_absolute_difference_as_percent_of_the_mean_size": 9.8, "mean_absolute_difference_in_changes_between_members_as_percent_of_their_mean_size": 1.6}, "RPBE against rev-vdW-DF2": {"on_each_member's_sign": {"agree": 3, "disagree": 0}, "on_each_pair's_order": {"agree": 3, "disagree": 0}, "mean_difference": 0.273, "mean_absolute_difference_as_percent_of_the_mean_size": 27.7, "mean_absolute_difference_in_changes_between_members_as_percent_of_their_mean_size": 44.3}}}]}